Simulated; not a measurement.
{"formula": "Ba2In2Se5", "space_group": "Pbca", "property": "the gap and the moments in a hybrid functional", "method": {"name": "a hybrid functional, starting from the crystal as relaxed in r²SCAN+rVV10", "program": "dft", "settings": {"hybrid": "PBE0"}, "run_in": "PBE0", "as_run": ["The DFT code calculated the crystal as relaxed in r²SCAN+rVV10, with no atom moved, in PBE0, which has 25% exact exchange at every range, with the rest of exchange and correlation from PBE."], "in_general": "Bands and any moments are made self-consistent in the hybrid from the ground state's magnetic order, with atoms held and without spin–orbit coupling. The less a crystal screens, the more exact exchange it needs. In our tests against 125 nonmagnetic solids' measured gaps, HSE06 was mostly nearer where PBE0 gave under 5 eV, which averaged 0.5 too wide. PBE0 was nearer above. Beyond 6.5 eV both fell short. The DFT code gives the levels and the moments, and our own scripts find the band edges among them."}, "notes": ["The DFT code calculated the crystal as relaxed in r²SCAN+rVV10, with no atom moved, in PBE0, which has 25% exact exchange at every range, with the rest of exchange and correlation from PBE."], "structure": {"cell": {"a": 12.254, "b": 13.684, "c": 13.19}, "sites": [["Ba", "8c", 0.0053, 0.1916, 0.0306], ["Ba", "8c", 0.2495, 0.6902, 0.7452], ["In", "8c", 0.0604, 0.5512, 0.1942], ["In", "8c", 0.2285, 0.0272, 0.465], ["Se", "8c", 0.002, 0.7268, 0.2162], ["Se", "8c", 0.0676, 0.5743, 0.8935], ["Se", "8c", 0.0888, 0.0262, 0.8758], ["Se", "8c", 0.2326, 0.0434, 0.146], ["Se", "8c", 0.2419, 0.212, 0.4879]], "relaxed_in": "r²SCAN+rVV10", "starting_structure": "a measured one from the Crystallography Open Database"}, "values": {"band_gap_by_PBE0_in_eV": 3.02}, "notes_on_the_results": {"notes": ["Band gap (PBE0): 3.02 eV, direct, at Γ. r²SCAN+rVV10's own gap is 1.91 eV, and direct."]}, "run_times": {"this_calculation": ["PBE0 single point (72 atoms, 2 k-points): 55 s on 32 vCPUs (AMD EPYC)."]}}